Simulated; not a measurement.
{"formula": "NiRu3P8", "space_group": "P2/m", "property": "Bader charges", "method": {"name": "r²SCAN, with Bader's analysis of the density", "program": "our DFT code", "known_error": "In our tests on over 100 crystals, our DFT code's and VASP's mean charges of an element differed by 0.01 e in the median, and by about 0.3 e at most, in perchlorates, where our DFT code's match a calculation with all the electrons."}, "notes": ["A Bader charge is not an oxidation state: in a salt it's usually smaller, and in an alloy it also counts how the atoms share the space.", "Our own script averages the atoms' charges, and gives any maximum of the density on a bond between two like atoms of a non-metal or metalloid to those atoms.", "Electrons between the atoms, as in an electride, count as an atom's unless the density has a maximum there."], "structure": {"cell": {"a": 5.042, "b": 2.937, "c": 11.643, "beta": 90.08}, "sites": [["Ni", "1a", 0, 0, 0], ["Ru", "1c", 0, 0, 0.5], ["Ru", "2n", 0.4976, 0.5, 0.7544], ["P", "2m", 0.1623, 0, 0.1834], ["P", "2m", 0.1631, 0, 0.6887], ["P", "2n", 0.3265, 0.5, 0.9408], ["P", "2n", 0.3367, 0.5, 0.4358]], "relaxed_in": "r²SCAN", "starting_structure": "a calculated one, made by putting other elements into a structure from the Materials Project or the Crystallography Open Database and relaxing it with the learned potential PET-OMat"}, "values": {"mean_charges_e": {"Ni": 0.25, "Ru": 0.18, "P": -0.1}, "mean_basin_volumes_Å3": {"Ni": 10.3, "Ru": 14.1, "P": 15.0}}, "ground_state": {"method": "r²SCAN", "program": "our DFT code", "energy_above_hull_meV_per_atom": 40, "magnetic_order": "none"}, "run_times": {"this_property": ["Our DFT code, r²SCAN single point with Bader charges (12 atoms, 504 k-points): 15 s on 16 vCPUs (AMD EPYC)."]}}